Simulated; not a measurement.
{"formula": "AcFe3(BO3)4", "space_group": "R32", "property": "band gap", "method": {"name": "HSE06, without phonons or spin–orbit coupling, but for the values that name the coupling", "program": "dft", "known_error": "In our tests on 44 magnetic insulators of 3d metals, HSE06 missed the measured gap, mostly an edge of absorption, by 0.7 eV on average, and was usually too wide."}, "notes": ["Whether the gap is direct is judged in the zone of the magnetic cell, which is twice as large as the crystal's primitive cell and folds its bands.", "Excitations within a partly filled d shell can absorb light far below this gap.", "That is with the moments along c, and is only an estimate, since a magnet's band edges may be other states in the two methods.", "The remaining notes are on the crystal's structure and ground state.", "r²SCAN+U can choose the wrong magnetic order, or give one to a crystal that really has none."], "values": {"band_gap_eV": 3.64, "gap_type": "indirect, but nearly direct", "least_direct_gap_eV": 3.66, "band_gap_with_spin_orbit_eV": 3.63, "sizes_of_the_largest_moments_within_atomic_spheres_μB": {"Fe": 4.06}}, "structure": {"cell": {"a": 9.691, "c": 7.766}, "sites": [["Fe", "9d", 0.5517, 0, 0], ["Ac", "3a", 0, 0, 0], ["B", "3b", 0, 0, 0.5], ["B", "9e", 0.4435, 0, 0.5], ["O", "9e", 0.5868, 0, 0.5], ["O", "9e", 0.8567, 0, 0.5], ["O", "18f", 0.0274, 0.2198, 0.1918]], "relaxed_in": "r²SCAN+U (U = 2.5 eV on Fe)", "starting_structure": "a calculated one from the Alexandria database"}, "ground_state": {"method": "r²SCAN+U", "program": "dft", "energy_above_hull_meV_per_atom": 29, "band_gap_eV": 2.55, "band_gap_with_spin_orbit_eV": 2.54, "magnetic_order": "antiferromagnetic"}, "notes_on_the_results": {"notes": ["The gap with spin–orbit coupling is HSE06's, less the 0.01 eV that the coupling takes from the gap in r²SCAN+U on this structure."]}, "run_times": {"this_property": ["HSE06 single point with band energies (40 atoms, 3×3×3 k-mesh, bands at 2 k-points, spin-polarised): 65 s on 32 vCPUs (AMD EPYC)."]}}